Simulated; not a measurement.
{"formula": "MnF2", "space_group": "P4_2/mnm", "property": "sound speeds, the Debye temperature, and rough estimates of the thermal conductivity", "method": {"name": "Christoffel's equation for sound, starting from the crystal as relaxed in r²SCAN+U (U = 1.7 eV on Mn)", "program": "dft", "run_in": "r²SCAN+U", "by_quantity": ["Debye temperature, longitudinal speed of sound, transverse speed of sound: r²SCAN+U, from the elastic constants"], "in_general": "The elastic constants, from strained cells in the ground state's own method, give the speeds and the Debye temperature. Cahill's model gives the conductivity of a glass, and Slack's formula a rough one for the crystal, with no scattering calculated and the anharmonicity guessed from Poisson's ratio. In our test on 51 measured crystals, with r²SCAN's elastic constants, Slack's was typically off by a factor of 2.6, either way. The ground state's own program gives the stresses. Our own scripts fit the elastic constants to them, and apply the published formulas."}, "values": {"longitudinal_sound_speed_of_a_polycrystal_in_km/s": 5.86, "shear_sound_speed_of_a_polycrystal_in_km/s": 2.76, "Debye_mean_of_the_sound_speeds_in_km/s": 3.01, "highest_sound_speed_in_any_direction_in_km/s": 6.58, "lowest_sound_speed_in_any_direction_in_km/s": 1.61, "acoustic_impedance_of_a_polycrystal_in_MRayl": 22.8, "Debye_temperature_from_the_elastic_constants_in_K": 379, "least_lattice_thermal_conductivity_at_300_K_by_Cahill's_model_in_W/(m_K)": 0.98, "lattice_thermal_conductivity_at_300_K_by_Slack's_formula_in_W/(m_K)": 2.5}, "structure": {"cell": {"a": 4.887, "c": 3.319}, "sites": [["Mn", "2a", 0, 0, 0], ["F", "4f", 0.3051, 0.3051, 0]], "relaxed_in": "r²SCAN+U (U = 1.7 eV on Mn)", "starting_structure": "a measured one from the Crystallography Open Database"}, "notes_on_the_results": {"notes": ["Sound, from the elastic constants by the DFT code's r²SCAN+U: in a polycrystal 5.86 km/s lengthwise and 2.76 in shear, from a bulk modulus of 93.9 GPa, a shear modulus of 29.7 GPa and a density of 3.89 g/cm³. Its acoustic impedance is 22.8 MRayl.", "The three waves' speeds in km/s are 5.22, 4.31 and 2.73 along a; 6.57, 2.73 and 2.73 along c. Over all directions they range from 1.61 to 6.58.", "Debye temperature: 379 K, from a mean speed of 3.01 km/s, which is over the single crystal's directions and weights the slowest waves most.", "Cahill's model gives 0.98 W/(m K) at 300 K for the conductivity that its lattice would have as a glass, which is roughly the least that it could have.", "Slack's formula gives 2.5 W/(m K) at 300 K, for 6 atoms in the primitive cell and a Grüneisen parameter of 2.19, which is only guessed from Poisson's ratio, 0.36. No scattering of phonons was calculated."]}, "run_times": {"this_calculation": ["r²SCAN+U relaxation in a fixed cell for the elastic constants, 2 runs (6 atoms, 216 k-points, spin-polarised, 3 steps): 20 to 58 s each on 16 vCPUs (Intel Xeon).", "r²SCAN+U relaxation in a fixed cell for the elastic constants, 3 runs (6 atoms, 216 k-points, spin-polarised): from 21 s (3 steps) to 23 s (4 steps) on 4 vCPUs (Intel Xeon), summing to 65 s.", "Together these used 25 vCPU-minutes."]}}